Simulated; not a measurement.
{"formula": "RbZnF3", "space_group": "P6_3/mmc", "property": "Seebeck coefficient against doping and temperature", "of": {"carriers": "electrons"}, "method": {"name": "Boltzmann equation at a constant relaxation time, on HSE06's bands with spin–orbit coupling, as our own script fitted them to its levels and r²SCAN's", "program": "The DFT code and BoltzTraP2 26.3.1", "known_error": "In our only tests with gaps over 1 eV in r²SCAN, on three oxides and TiCoSb, whose gaps reach 2.2 eV, it fell short of all 14 measured coefficients, typically by a third. Our checks add no k-points between the lines that a note describes, so a value can occasionally be off by several times what they show, above all where many bands cross near an edge, as in a supercell."}, "notes": ["Each mass is that of one parabolic band with as many electrons and the same conductivity or Seebeck coefficient.", "The values without an axis are for grains of all orientations side by side.", "While one sign of carrier conducts, the coefficient depends on how the relaxation time changes with energy, and not on its length. The second set of values has scattering in proportion to the density of states, which in doped crystals missed measurements by more, nearly always falling short, and sometimes had the wrong sign.", "The highest power factor is sought among the dopings of 10¹⁷ to 10²¹ per cm³ that give the coefficient the carriers' own sign, and leave the Fermi level within 0.5 eV of the gap.", "Doping only moves the Fermi level in the static crystal's bands, which is crude at 10²¹ per cm³. Phonon drag and polarons are left out, and whether the crystal can be so doped or so heated isn't calculated.", "The remaining notes are on the crystal's structure and ground state.", "The gap of a halide in r²SCAN is typically 25 to 35% too narrow, by our tests."], "caution": "Some of these results are doubtful; see the notes after them.", "values": {"net_doping_per_cm3": [1e+18, 1e+19, 1e+20, 1e+21], "seebeck_coefficient_microvolt_per_K": {"300 K": [-396, -206, -64, null], "600 K": [-486, -290, -119, null], "900 K": [-539, -343, -160, null]}, "seebeck_coefficient_with_scattering_by_density_of_states_microvolt_per_K": {"300 K": [-351, -166, -41, null], "600 K": [-440, -246, -85, null], "900 K": [-492, -296, -120, null]}, "seebeck_coefficient_by_axis_microvolt_per_K": {"a": {"300 K": [-396, -206, -64, null], "600 K": [-485, -290, -118, null], "900 K": [-538, -342, -159, null]}, "c": {"300 K": [-395, -206, -64, null], "600 K": [-487, -292, -121, null], "900 K": [-541, -344, -162, null]}}, "conductivity_over_relaxation_time_1e18_per_ohm_m_s": {"300 K": [0.06, 0.6, 5.8, null], "600 K": [0.059, 0.59, 5.8, null], "900 K": [0.058, 0.58, 5.7, null]}, "conductivity_over_relaxation_time_by_axis_1e18_per_ohm_m_s": {"a": {"300 K": [0.06, 0.6, 5.9, null], "600 K": [0.059, 0.59, 5.8, null], "900 K": [0.058, 0.58, 5.7, null]}, "c": {"300 K": [0.058, 0.58, 5.6, null], "600 K": [0.058, 0.57, 5.7, null], "900 K": [0.057, 0.57, 5.7, null]}}, "fermi_level_above_the_conduction_band_bottom_eV": {"300 K": [-0.05, 0.02, 0.16, null], "600 K": [-0.16, -0.04, 0.15, null], "900 K": [-0.29, -0.11, 0.13, null]}, "conductivity_mass_in_electron_masses": {"300 K": [0.47, 0.47, 0.49, null], "600 K": [0.48, 0.48, 0.49, null], "900 K": [0.49, 0.49, 0.49, null]}, "seebeck_mass_in_electron_masses": {"300 K": [0.47, 0.47, 0.47, null], "600 K": [0.47, 0.47, 0.48, null], "900 K": [0.48, 0.48, 0.48, null]}, "highest_power_factor_over_relaxation_time_1e10_W_per_m_K2_s": {"300 K": 2.9, "600 K": 8.2, "900 K": 15}, "doping_at_that_power_factor_per_cm3": {"300 K": 3e+19, "600 K": 9e+19, "900 K": 2e+20}, "seebeck_coefficient_at_that_power_factor_microvolt_per_K": {"300 K": -129, "600 K": -126, "900 K": -131}, "gap_of_these_bands_eV": 6.73}, "structure": {"cell": {"a": 5.889, "c": 14.405}, "sites": [["Rb", "2b", 0, 0, 0.25], ["Rb", "4f", "1/3", "2/3", 0.0957], ["Zn", "2a", 0, 0, 0], ["Zn", "4f", "1/3", "2/3", 0.6536], ["F", "6h", 0.5167, 0.0334, 0.25], ["F", "12k", 0.1656, 0.3312, 0.5799]], "relaxed_in": "r²SCAN", "starting_structure": "a measured one from the Crystallography Open Database"}, "ground_state": {"method": "r²SCAN", "program": "dft", "energy_above_hull_meV_per_atom": 0, "magnetic_order": "none"}, "notes_on_the_results": {"notes": ["The bands are r²SCAN's, corrected by a fit to HSE06's own levels at 36 k-points. Near the edges the fit misses a point that is left out of it by about 1 meV, on average.", "The bands have a gap of 6.73 eV, against a gap of 5.03 eV in r²SCAN with spin–orbit coupling.", "The sums count the calculated bands' states within 1.2 eV of the band edges, with BoltzTraP2's limit on the Fermi function's argument (fd._FD_XMAX) set to 60. For the second set, our script finds the mean squared velocity at each energy in bins of 0.005 meV, on up to eight randomly shifted k-meshes.", "BoltzTraP2 interpolated the bands from 112 k-points that symmetry leaves distinct, and misses further points near the edges by about 1 meV. The crystal's lattice planes lie up to 14.4 Å apart, so each k-point near a band edge was put on a line of 12 across the zone, at right angles to those planes. As a check, the sums were repeated with lines of half as many, and with a Fourier series that is smoother from one line to the next, each time with other random shifts. That changes the given tables of Seebeck coefficients and conductivities by 2% or less, with a coefficient's size taken as at least 86 μV/K and at most 500.", "A null Seebeck coefficient at one doping is where the Fermi level would lie over 0.5 eV beyond the gap, which wasn't calculated."]}, "run_times": {"this_property": ["r²SCAN+SOC single point with band energies, 5 runs (30 atoms, 32 k-points): from 21 s (bands at 6 k-points) to 42 s (bands at 16 k-points) on 16 vCPUs (Intel Xeon), summing to 2.7 min.", "Gaussian-process model of a hybrid's correction to the bands, 3 runs: 1 s each on 4 vCPUs (AMD EPYC), summing to 3 s.", "HSE06+SOC single point with band energies, 5 runs (30 atoms, 18 k-points, bands at 6 k-points, light settings): 2.0 to 5.2 min each on 32 vCPUs, summing to 18 min.", "r²SCAN+SOC single point with band energies, 2 runs (30 atoms, 32 k-points): 83 s (bands at 39 k-points) and 1.7 min (bands at 40 k-points) on 16 vCPUs (Intel Xeon).", "BoltzTraP2, band interpolation and Boltzmann transport, 3 runs (30 atoms, 19 bands): from 14 s (112 irreducible k-points) to 23 s (82 irreducible k-points) on 4 vCPUs (AMD EPYC), summing to 59 s.", "Together these used 11 vCPU-hours."]}}